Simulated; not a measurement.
{"formula": "ZnS", "space_group": "P3m1", "property": "lattice thermal conductivity", "of": {"temperature_K": 300}, "method": {"name": "the phonons' Boltzmann equation with three-phonon, four-phonon and isotope scattering, and wave-like tunnelling between branches, on forces from r²SCAN", "program": "The DFT code, phono3py 4.13 and FourPhonon 1.3, with our own scripts for the force constants", "known_error": "In our test of r²SCAN near 300 K on 44 crystals that are bonded in three dimensions, it lay typically 13% above single crystals' measured values and 50% above polycrystals', and one in ten was off by a factor of 2."}, "notes": ["The conductivity is a mean over directions, for the perfect lattice as it is at 0 K, whether or not that survives to this temperature.", "The force constants were fitted to the forces in 50 randomly displaced supercells, with Born charges found by perturbation theory with r²SCAN.", "The strongest bonds set the cubic forces' share, which says little of a loosely held atom.", "The carriers' medians are weighted by the heat that each mode carries, and that of the free path needn't be the product of the other two. These medians follow whichever modes still carry the heat, so more scattering can raise them.", "Branches are counted from the lowest at each wavevector.", "The phonons' mesh has 243 wavevectors, and a listed mode's share of the heat is that of all its equivalent wavevectors together. The modes nearest Γ also stand for the longer waves that the mesh misses, so their shares, and those of the lowest frequencies, depend on the mesh. The four-phonon rates are sampled at random, so the lifetime and share of a mode that is scattered mostly that way can be far off.", "Tunnelling between branches is in the conductivity, and is left out of the shares of the heat and of the medians.", "Wavevectors q are in the reciprocal axes of the conventional cell.", "The remaining notes are on the crystal's structure and ground state.", "The gap in r²SCAN is typically 20 to 30% too narrow, by our tests."], "caution": "Some of these results are doubtful; see the notes after them.", "values": {"conductivity_W_per_m_K": 26, "conductivity_by_axis_W_per_m_K": null, "isotopically_pure_conductivity_W_per_m_K": 29, "conductivity_in_100_nm_grains_W_per_m_K": 8.9, "frequency_below_which_heat_is_carried_in_100_nm_grains_cm-1": {"50%": 74, "90%": 142}, "percent_of_heat_by_the_lowest_three_branches_in_100_nm_grains": 15, "lattice_thermal_diffusivity_mm2_per_s": 14, "isochoric_heat_capacity_MJ_per_m3_K": 1.91, "heat_carriers": {"median_free_path_nm": 300, "median_speed_km_per_s": 2.5, "median_lifetime_ps": 98, "percent_of_heat_capacity_that_carries_half_the_heat": 1.0}, "frequency_below_which_heat_is_carried_cm-1": {"50%": 62, "90%": 108}, "percent_of_heat_by_frequency_cm-1": {"0 to 40": 28, "40 to 60": 18, "60 to 80": 36, "80 to 100": 6, "100 to 120": 3, "120 to 140": 4, "over 140": 4}, "percent_of_heat_by_branch": {"1": 10, "2": 10, "3": 6, "4": 6, "5": 6, "6": 4, "7 to 84": 57}, "modes_that_carry_the_most_heat": [{"branch": 13, "at": "q = (1/9, 0, 0)", "equivalent_wavevectors": 6, "frequency_cm-1": 63, "speed_km_per_s": 4.9, "lifetime_ps": 100, "percent_of_heat": 5.0}, {"branch": 13, "at": "q = (0, 1/9, 1/3)", "equivalent_wavevectors": 6, "frequency_cm-1": 65, "speed_km_per_s": 4.1, "lifetime_ps": 92, "percent_of_heat": 3.0}, {"branch": 13, "at": "q = (1/9, 0, 1/3)", "equivalent_wavevectors": 6, "frequency_cm-1": 64, "speed_km_per_s": 4.0, "lifetime_ps": 92, "percent_of_heat": 2.9}, {"branch": 2, "at": "q = (1/9, 0, 0)", "equivalent_wavevectors": 6, "frequency_cm-1": 31, "speed_km_per_s": 2.5, "lifetime_ps": 210, "percent_of_heat": 2.7}, {"branch": 1, "at": "q = (1/9, 0, 1/3)", "equivalent_wavevectors": 6, "frequency_cm-1": 31, "speed_km_per_s": 2.5, "lifetime_ps": 190, "percent_of_heat": 2.4}, {"branch": 1, "at": "q = (0, 1/9, 1/3)", "equivalent_wavevectors": 6, "frequency_cm-1": 31, "speed_km_per_s": 2.6, "lifetime_ps": 180, "percent_of_heat": 2.4}, {"branch": 2, "at": "q = (1/9, 0, 1/3)", "equivalent_wavevectors": 6, "frequency_cm-1": 32, "speed_km_per_s": 2.5, "lifetime_ps": 200, "percent_of_heat": 2.4}, {"branch": 2, "at": "q = (0, 1/9, 1/3)", "equivalent_wavevectors": 6, "frequency_cm-1": 32, "speed_km_per_s": 2.5, "lifetime_ps": 200, "percent_of_heat": 2.3}], "heat_capacity_weighted_anharmonic_linewidth_percent_of_frequency": 1.8, "cubic_forces_at_classical_thermal_displacements_percent_of_harmonic": 20, "four_phonon_percent_of_heat_carrying_phonons_scattering": 18, "tunnelling_percent_of_conductivity": 2}, "measured": ["Measured on ZnS (zincblende, F-43m): thermal conductivity 0.264 W/(cm K) (273 K).", "Measured on ZnS (zincblende, F-43m): thermal conductivity 26.4 W/(m K) (273 K, mineral).", "Measured on ZnS (phase not stated): thermal conductivity 0.27 W/(cm K) (300 K, pulse method)."], "structure": {"cell": {"a": 3.809, "c": 43.623}, "sites": [["Zn", "1a", 0, 0, 0], ["Zn", "1a", 0, 0, 0.143], ["Zn", "1a", 0, 0, 0.2861], ["Zn", "1a", 0, 0, 0.4291], ["Zn", "1a", 0, 0, 0.6431], ["Zn", "1a", 0, 0, 0.786], ["Zn", "1b", "1/3", "2/3", 0.0714], ["Zn", "1b", "1/3", "2/3", 0.2145], ["Zn", "1b", "1/3", "2/3", 0.3576], ["Zn", "1b", "1/3", "2/3", 0.5718], ["Zn", "1b", "1/3", "2/3", 0.8573], ["Zn", "1c", "2/3", "1/3", 0.5004], ["Zn", "1c", "2/3", "1/3", 0.7145], ["Zn", "1c", "2/3", "1/3", 0.9287], ["S", "1a", 0, 0, 0.0535], ["S", "1a", 0, 0, 0.1966], ["S", "1a", 0, 0, 0.3396], ["S", "1a", 0, 0, 0.4826], ["S", "1a", 0, 0, 0.6966], ["S", "1a", 0, 0, 0.8395], ["S", "1b", "1/3", "2/3", 0.125], ["S", "1b", "1/3", "2/3", 0.2681], ["S", "1b", "1/3", "2/3", 0.4112], ["S", "1b", "1/3", "2/3", 0.6253], ["S", "1b", "1/3", "2/3", 0.9108], ["S", "1c", "2/3", "1/3", 0.5539], ["S", "1c", "2/3", "1/3", 0.7681], ["S", "1c", "2/3", "1/3", 0.9822]], "relaxed_in": "r²SCAN", "starting_structure": "a calculated one from the Materials Project"}, "ground_state": {"method": "r²SCAN", "program": "dft", "energy_above_hull_meV_per_atom": 0, "magnetic_order": "none"}, "notes_on_the_results": {"notes": ["The values by direction aren't settled, since the mesh of phonons is too coarse for them.", "The conductivity would be 24% higher without four-phonon scattering, and 1% lower in the relaxation-time approximation.", "Our own correction for the longest sound waves, which phono3py's mesh samples poorly, gives 3% of the conductivity.", "The grains' walls are taken to scatter every phonon. The conductivity in grains includes 0.51 W/(m K) of tunnelling, which was calculated again with the walls' scattering added to the modes' widths.", "By the fitted force constants, the lowest optical mode at Γ is 20 cm⁻¹, moving the atoms mostly perpendicular to c, with 68% of its kinetic energy on Zn and 32% on S; and the lowest mode of the waves that double the cell, at A, is 10 cm⁻¹, moving the atoms mostly perpendicular to c, with 67% of its kinetic energy on Zn and 33% on S. Under 40 cm⁻¹ the fit can be off by tens of cm⁻¹, and can hide a weak instability. A mode can be low because its atoms are heavy, so these shares needn't show which atom is held most loosely.", "In its harmonic spectrum, by frozen waves, a mode at Γ or on the zone's boundary is too soft, beside the calculation's noise, to be sure of its frequency or that it's real."]}, "run_times": {"this_property": ["Drawing of randomly displaced supercells: 2 s on 4 vCPUs (AMD EPYC).", "r²SCAN single point, 54 runs: from 16 s (84 atoms, 10 k-points) to 82 s (140 atoms, 12 k-points) on 16 vCPUs, summing to 32 min.", "r²SCAN DFPT permittivity and Born charges with their ground state (28 atoms, 49 k-points, further k-points of its own for the field's response): 87 s on 16 vCPUs (AMD EPYC).", "phono3py and FourPhonon, phonon Boltzmann transport with three-phonon scattering and randomly sampled four-phonon processes, after a fit of force constants to given forces (28 atoms, 243 three-phonon q-points): 13 min on 16 vCPUs (AMD EPYC).", "Together these used 12 vCPU-hours."]}}